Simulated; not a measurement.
{"formula": "Ge7Si25", "space_group": "P1", "property": "surface energy and band edges", "of": {"face": "(0 1 0)", "terminations": ["Ge2Si6, with GeSi7 at 0.79 Å beneath it as cut", "Ge2Si6, with Ge2Si6 at 0.80 Å and GeSi7 at 3.17 Å beneath it as cut"]}, "method": {"name": "r²SCAN on a slab, with HSE06 for the band edges that are marked so", "program": "dft", "known_error": "In our tests on ten faces, ionisation energies were on average 0.4 eV off in HSE06 and 0.8 in r²SCAN, and up to 1.1 and 1.7 too low (MgO), and seven faces' affinities 0.3 and 0.4 eV off on average, and up to 0.9 and 1.2; the surface energy is untested."}, "notes": ["The band edges given are the crystal's own.", "The surface stress is rough: in our test on one face of a metal, it went from 0.8 to 1.9 N/m with the mesh and the thickness.", "The cut breaks 4.8 Si–Si (2.36 to 2.37 Å), 1.9 Ge–Si (2.39 Å) and 1.0 Ge–Ge (2.43 Å) bonds per nm², for the two new faces together.", "The slab's two sides differ, so its energy and stress are their means, and any pair of numbers is in the order of the terminations.", "The slab is bare and stoichiometric. A learned potential (PET-OMat) chose its cut and starting positions, from which r²SCAN relaxed it, with its middle held. A reconstruction may have been missed."], "caution": "Some of these results are doubtful; see the notes after them.", "values": {"mean_surface_energy_J_per_m2": 1.54, "ionisation_energy_eV": [4.82, 5.02], "electron_affinity_eV": [4.11, 4.31], "ionisation_energy_hse06_eV": [4.98, 5.17], "electron_affinity_hse06_eV": [3.92, 4.11], "work_function_eV": [4.62, 4.81], "mean_tensile_surface_stress_averaged_over_directions_N_per_m": 0.2, "outer_atoms_move_out_from_slab_middle_A": [{"Ge": 0.54, "Si": -0.4}, {"Si": {"least": -0.55, "greatest": 0.39}, "Ge": 0.5}]}, "structure": {"cell": {"a": 6.721, "b": 6.722, "c": 15.523, "alpha": 90, "beta": 90, "gamma": 70.53}, "sites": [["Ge", "1a", 0, 0, 0], ["Ge", "1a", 0.0003, 0.5004, 0.1248], ["Ge", "1a", 0.3725, 0.873, 0.7513], ["Ge", "1a", 0.3789, 0.8723, 0.2521], ["Ge", "1a", 0.8712, 0.3775, 0.2544], ["Ge", "1a", 0.8729, 0.3722, 0.751], ["Ge", "1a", 0.9951, 0.9949, 0.2534], ["Si", "1a", -0.0001, 0.4999, 0.3804], ["Si", "1a", -0.0005, 0.4994, 0.625], ["Si", "1a", -0.0003, 0.4998, 0.8767], ["Si", "1a", 0.3733, 0.3736, 0.3782], ["Si", "1a", 0.373, 0.3732, 0.6259], ["Si", "1a", 0.3732, 0.3735, 0.8771], ["Si", "1a", 0.3729, 0.8734, 0.5022], ["Si", "1a", 0.3786, 0.8727, 0.0012], ["Si", "1a", 0.3792, 0.3729, 0.1258], ["Si", "1a", 0.4953, 0.4953, 0.2525], ["Si", "1a", 0.4949, 0.4948, 0.7514], ["Si", "1a", 0.5003, 0.0002, 0.1249], ["Si", "1a", 0.4998, -0.0002, 0.3795], ["Si", "1a", 0.4995, -0.0004, 0.625], ["Si", "1a", 0.4999, -0.0003, 0.8775], ["Si", "1a", 0.5, 0.4998, 0.0009], ["Si", "1a", 0.4995, 0.4995, 0.5021], ["Si", "1a", 0.8705, 0.8768, 0.1257], ["Si", "1a", 0.8716, 0.3773, 0.9991], ["Si", "1a", 0.8722, 0.8719, 0.3808], ["Si", "1a", 0.8722, 0.8718, 0.8747], ["Si", "1a", 0.8733, 0.3726, 0.5026], ["Si", "1a", 0.8728, 0.8726, 0.6259], ["Si", "1a", 0.9948, 0.9947, 0.7506], ["Si", "1a", 0.9995, 0.9994, 0.503]], "relaxed_in": "r²SCAN", "starting_structure": "a calculated one from the Open Quantum Materials Database", "slab": {"atoms": 96, "thickness_A": 19.0, "surface_cell": {"a": 6.72, "b": 15.52, "gamma": 90.0}}}, "ground_state": {"method": "r²SCAN", "program": "dft", "energy_above_hull_meV_per_atom": 6, "magnetic_order": "none"}, "notes_on_the_results": {"notes": ["The slab has no gap, because its faces have states of their own or charge passes between them. Moments or a larger reconstruction could open a gap and lower the energy.", "Broken Ge–Si, Ge–Ge and Si–Si bonds may be left dangling, and a face that rebonds can have a far lower energy and other band edges.", "HSE06 was run on a mesh that is coarse for a slab with no gap, so its band edges are less sure.", "The remaining notes are on the crystal's structure and ground state.", "At its size, the gap in r²SCAN is typically 20 to 40% too narrow, by our tests, and can be under half the real one."]}, "run_times": {"this_property": ["The learned potential PET-OMat, first guess at the structure, which DFT may not use (32 atoms): 9 s on 4 vCPUs (AMD EPYC).", "The learned potential PET-OMat, screening and relaxations of candidate slabs, 4 runs: from 41 s (at most 128 atoms, 1 face) to 4.4 min (at most 128 atoms, 15 faces) on 16 vCPUs, summing to 8.7 min.", "r²SCAN single point, 31 runs: from 11 s (32 atoms, 9 k-points, cell with vacuum) to 4.8 min (96 atoms, 36 k-points, cell with vacuum) on 16 vCPUs (AMD EPYC), summing to 63 min.", "r²SCAN relaxation in a fixed cell, 14 runs (cell with vacuum): from 29 s (32 atoms, 16 k-points, 7 steps) to 4.7 min (96 atoms, 18 k-points, 6 steps) on 16 vCPUs (AMD EPYC), summing to 25 min.", "r²SCAN single point with band energies, 4 runs: from 20 s (32 atoms, 24 k-points, bands at 1 k-point) to 5.0 min (96 atoms, 28 k-points, bands at 17 k-points, cell with vacuum) on 16 vCPUs (AMD EPYC), summing to 8.0 min.", "HSE06 single point with band energies (32 atoms, 18 k-points, bands at 4 k-points): 61 s on 32 vCPUs (AMD EPYC).", "HSE06 single point, 5 runs (cell with vacuum): from 7.3 min (32 atoms, 9 k-points) to 52 min (64 atoms, 6 k-points) on 16 vCPUs (AMD EPYC), summing to 2.5 h.", "Together these used 69 vCPU-hours.", "These runs were for 5 cuts of its faces together."]}}